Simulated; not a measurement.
{"formula": "Ca4Hf4O11", "space_group": "Pm", "property": "Bader charges", "method": {"name": "r²SCAN, with Bader's analysis of the density", "program": "our DFT code", "known_error": "In our tests on over 100 crystals, our DFT code's and VASP's mean charges of an element differed by 0.01 e in the median, and by about 0.3 e at most, in perchlorates, where our DFT code's match a calculation with all the electrons."}, "notes": ["Sites are numbered by element in the order of the structure's list, and are given only where an element's atoms differ by 0.05 e or more.", "A Bader charge is not an oxidation state: in a salt it's usually smaller, and in an alloy it also counts how the atoms share the space.", "Our own script averages the atoms' charges, and gives any maximum of the density on a bond between two like atoms of a non-metal or metalloid to those atoms.", "The values leave out spin–orbit coupling."], "values": {"mean_charges_e": {"Ca": 1.56, "Hf": 2.38, "O": -1.43}, "charges_of_unlike_sites_e": {"Ca1": 1.6, "Ca2": 1.6, "Ca3": 1.53, "Ca4": 1.52, "Hf1": 2.07, "Hf2": 2.69}, "mean_basin_volumes_Å3": {"Ca": 12.2, "Hf": 12.8, "O": 14.0}}, "structure": {"cell": {"a": 5.575, "b": 7.962, "c": 5.728, "beta": 89.97}, "sites": [["Ca", "1a", 0, 0, 0], ["Ca", "1a", 0.4799, 0, 0.4953], ["Ca", "1b", 0.4967, 0.5, 0.5778], ["Ca", "1b", 0.9656, 0.5, 0.0968], ["Hf", "2c", 0.4896, 0.2503, 0.0442], ["Hf", "2c", 0.989, 0.2503, 0.547], ["O", "1a", 0.5932, 0, 0.0866], ["O", "1a", 0.8892, 0, 0.5868], ["O", "1b", 0.0859, 0.5, 0.5077], ["O", "2c", 0.1902, 0.1968, 0.2475], ["O", "2c", 0.293, 0.1988, 0.7482], ["O", "2c", 0.69, 0.2998, 0.344], ["O", "2c", 0.789, 0.3025, 0.8454]], "relaxed_in": "r²SCAN", "starting_structure": "a calculated one from the Open Quantum Materials Database"}, "ground_state": {"method": "r²SCAN", "program": "our DFT code", "energy_above_hull_meV_per_atom": 68, "magnetic_order": "none"}, "notes_on_the_results": {"notes": ["The remaining notes are on the crystal's structure and ground state.", "At its size, the gap in r²SCAN is typically 20 to 40% too narrow, by our tests, and can be under half the real one."]}, "run_times": {"this_property": ["Our DFT code, r²SCAN single point with Bader charges (19 atoms, 150 k-points): 25 s on 16 vCPUs (AMD EPYC)."]}}